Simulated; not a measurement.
{"formula": "Li2NbO2N", "space_group": "C2/c", "property": "band gap", "method": {"name": "HSE06, without phonons or spin–orbit coupling, but for the values that name the coupling", "program": "dft", "known_error": "In our tests on 25 oxides of early transition metals to which it gave 2 to 4 eV, HSE06 missed the measured gap, mostly an edge of absorption, by 0.4 eV on average, and was usually too wide."}, "notes": ["HSE06's band edges were sought on its k-mesh, at points where the ground state's bands lie at or near their edges, and where its own levels pointed to a narrower gap. So a place that symmetry doesn't fix is usually taken from those bands, and is only rough.", "Coordinates of k are in the reciprocal axes of the conventional cell."], "values": {"band_gap_eV": 2.19, "gap_type": "indirect, but nearly direct", "valence_top_at": "near k = (0.38, 0, −0.44)", "conduction_bottom_at": "zone-boundary point k = (0, 1, 0)", "least_direct_gap_eV": 2.21, "least_direct_gap_at": "zone-boundary point k = (0, 1, 0)", "band_gap_with_spin_orbit_eV": 2.19}, "structure": {"cell": {"a": 5.324, "b": 8.984, "c": 5.193, "beta": 111.5}, "sites": [["Li", "4e", 0, 0.2439, 0.25], ["Li", "4e", 0, 0.9289, 0.25], ["Nb", "4e", 0, 0.608, 0.25], ["O", "8f", 0.2224, 0.4258, 0.519], ["N", "4c", 0.25, 0.25, 0]], "relaxed_in": "r²SCAN", "starting_structure": "a calculated one, made by putting other elements into a structure from the Materials Project or the Crystallography Open Database and relaxing it with the learned potential PET-OMat"}, "ground_state": {"method": "r²SCAN", "program": "dft", "energy_above_hull_meV_per_atom": 18, "band_gap_eV": 1.59, "magnetic_order": "none"}, "notes_on_the_results": {"notes": ["Spin–orbit coupling doesn't change the gap in r²SCAN on this structure, and so is taken not to change HSE06's."]}, "run_times": {"this_property": ["HSE06 single point with band energies (12 atoms, 100 k-points, bands at 3 k-points): 22 s on 16 vCPUs (Intel Xeon).", "r²SCAN+SOC single point with band energies (12 atoms, 100 k-points, with a search for the band edges over many further k-points): 4 s on 16 vCPUs (Intel Xeon).", "Together these used 6.9 vCPU-minutes.", "Of these, the runs added for a study of the band edges with spin–orbit coupling (methods run: r²SCAN+SOC) used 64 vCPU-seconds.", "A calculation may also rest on runs that weren't added for it."]}}